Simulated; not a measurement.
{"formula": "AgIn2Po3I", "space_group": "Cm", "property": "spin–orbit splittings at the band edges", "method": {"name": "r²SCAN with spin–orbit coupling", "program": "dft", "known_error": "In our tests on 11 semiconductors with no atom heavier than tellurium, r²SCAN's split-off energies were typically 5% under the measured ones (in Carrier and Wei, arXiv:cond-mat/0403409), while its gaps are usually too narrow, and its spin splittings have had only one test against measurement (Sakano et al., arXiv:1205.3005)."}, "notes": ["The bands, and so the gap, were made self-consistent with spin–orbit coupling, with no atom moved.", "The remaining notes are on the crystal's structure and ground state.", "Nearly all the compounds of Po from which the hull is built are copies of like elements' compounds, so a missing competing phase is likelier than usual.", "Without spin–orbit coupling, the gap in r²SCAN+rVV10 of a compound of Pb, Bi or Po can be far wider than the real one, as it is in PbTe and Bi₂Te₃.", "With spin–orbit coupling a gap in r²SCAN+rVV10 is usually too narrow, so it needn't be nearer the real one than the gap without."], "structure": {"cell": {"a": 14.958, "b": 4.553, "c": 8.01, "beta": 100.96}, "sites": [["Ag", "2a", 0, 0, 0], ["In", "2a", 0.2445, 0, 0.6882], ["In", "2a", 0.4842, 0, 0.4591], ["Po", "2a", 0.4383, 0, 0.7922], ["Po", "2a", 0.6806, 0, 0.467], ["Po", "2a", 0.9032, 0, 0.2662], ["I", "2a", 0.1902, 0, 0.0052]], "relaxed_in": "r²SCAN+rVV10", "starting_structure": "a guess, made by putting other elements into another crystal's structure, with its cell estimated from like compounds, by learned potentials and a fit to DFT's volumes"}, "values": {"r²SCAN_gap_without_the_coupling_eV": 0.28, "r²SCAN_gap_with_the_coupling_eV": 0.0}, "ground_state": {"method": "r²SCAN+rVV10", "program": "dft", "energy_above_hull_meV_per_atom": 41, "magnetic_order": "none"}, "notes_on_the_results": {"notes": ["With the coupling any gap is under 0.05 eV in this functional, so there are no band edges to tell of."]}, "run_times": {"this_property": ["r²SCAN single point, 2 runs (7 atoms): 7 s (36 k-points) and 18 s (128 k-points) on 4 vCPUs (AMD EPYC).", "r²SCAN single point with band energies (7 atoms, 96 k-points, bands at 141 k-points): 34 s on 16 vCPUs (Intel Xeon).", "r²SCAN single point with band energies, 3 runs (7 atoms, 96 k-points): from 18 s (bands at 5 k-points) to 19 s (bands at 11 k-points) on 4 vCPUs (AMD EPYC), summing to 55 s.", "r²SCAN+SOC single point with band energies (7 atoms, 72 k-points, with a search for the band edges over many further k-points): 4.9 min on 16 vCPUs (AMD EPYC).", "Together these used 93 vCPU-minutes."]}}